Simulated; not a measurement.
{"formula": "Mg2MnTe3", "space_group": "Cc", "property": "surface energy and band edges", "of": {"face": "(3 3 -1)", "terminations": ["Mg2MnTe3, with Mg2MnTe3 at 2.26 Å beneath it as cut", "Mg2MnTe3, with Mg2MnTe3 at 2.26 Å beneath it as cut"]}, "method": {"name": "r²SCAN+rVV10 on a slab", "program": "dft", "known_error": "Magnets with a gap are untested, and on ten faces of other crystals ionisation energies were on average 0.8 eV too low in r²SCAN and 0.4 eV off in HSE06, and up to 1.7 and 1.1 too low."}, "notes": ["The slab was started in the crystal's magnetic order, and no other was tried at the face.", "The moments are sizes, for each element's outermost atoms, however deep those lie. Each is within a sphere whose radius is about 0.4 of its atom's shortest bond, so a change in that bond at the face changes the value by that alone.", "The cut breaks 4.6 Mg–Te (2.78 to 2.79 Å) and 2.3 Mn–Te (2.73 Å) bonds per nm², for the two new faces together.", "The slab's two sides end in the same planes, but their atoms may lie differently, so its energy and stress are their means, and any pair of numbers has one for each.", "The slab's atoms weren't shaken in DFT, so any distortion that orders the orbitals at the face may have been missed. In our tests with a U on six faces whose ions have a choice of orbitals, shaking lowered two surface energies, by 12 and 23%.", "The slab is bare and stoichiometric. A learned potential (PET-OMat) chose its cut and starting positions, from which r²SCAN+rVV10 relaxed it, with its middle held. A reconstruction may have been missed.", "The remaining notes are on the crystal's structure and ground state.", "Without a U, the gap in r²SCAN+rVV10 of a compound with moments on an open d shell can be several times too narrow.", "With spin–orbit coupling a gap in r²SCAN+rVV10 is usually too narrow, so it needn't be nearer the real one than the gap without.", "r²SCAN+rVV10 can choose the wrong magnetic order, or give one to a crystal that really has none."], "caution": "The crystal's structure or ground state is in some doubt; see the notes after the results.", "structure": {"cell": {"a": 7.832, "b": 13.558, "c": 7.817, "beta": 109.44}, "sites": [["Mg", "4a", 0, 0.0835, 0], ["Mg", "4a", -0.0004, 0.2514, 0.4998], ["Mn", "4a", 0.4997, 0.0822, 0.5], ["Te", "4a", 0.1217, 0.4197, 0.3702], ["Te", "4a", 0.1229, 0.2532, 0.8773], ["Te", "4a", 0.13, 0.0839, 0.3776]], "relaxed_in": "r²SCAN+rVV10", "starting_structure": "a calculated one from the Alexandria database", "slab": {"atoms": 192, "thickness_A": 18.1, "surface_cell": {"a": 15.66, "b": 23.45, "gamma": 70.5}}}, "values": {"mean_surface_energy_J_per_m2": 0.48, "ionisation_energy_eV": [5.95, 5.94], "electron_affinity_eV": [3.42, 3.42], "mean_tensile_surface_stress_averaged_over_directions_N_per_m": 0.2, "outer_atoms_move_out_from_slab_middle_A": [{"Te": 0.19, "Mn": -0.55, "Mg": -0.53}, {"Te": 0.19, "Mn": -0.58, "Mg": -0.53}], "moment_within_spheres_of_topmost_atoms_μB": [{"Mn": 4.39}, {"Mn": 4.38}], "their_moment_within_spheres_in_the_crystal_μB": [{"Mn": 4.38}, {"Mn": 4.38}]}, "ground_state": {"method": "r²SCAN+rVV10", "program": "dft", "energy_above_hull_meV_per_atom": 16, "magnetic_order": "antiferromagnetic"}, "notes_on_the_results": {"notes": ["HSE06 wasn't run on this slab, and so gives no band edges, but it gives the crystal a gap of 3.23 eV.", "The values leave out spin–orbit coupling, which takes the crystal's gap from 2.52 to 2.33 eV, and can move both band edges.", "The remaining notes are on the crystal's structure and ground state.", "The ground state's band edges weren't searched for again with spin–orbit coupling, so its gap with that may be too wide."]}, "run_times": {"this_property": ["The learned potential PET-OMat, first guess at the structure, which DFT may not use (24 atoms): 10 s on 4 vCPUs (AMD EPYC).", "The learned potential PET-OMat, screening and relaxations of candidate slabs, 5 runs: from 13 s (at most 96 atoms) to 6.9 min (at most 96 atoms, 12 faces) on 16 vCPUs, summing to 12 min.", "r²SCAN+rVV10 single point, 20 runs (spin-polarised): from 16 s (24 atoms, 24 k-points) to 10 min (48 atoms, 49 k-points, cell with vacuum) on 16 vCPUs, summing to 47 min.", "r²SCAN+rVV10 single point, 3 runs (192 atoms, 2 k-points, spin-polarised, cell with vacuum): 3.3 to 15 min each on 32 vCPUs (Intel Xeon), summing to 24 min.", "r²SCAN+rVV10 relaxation in a fixed cell, 8 runs (spin-polarised, cell with vacuum): from 69 s (24 atoms, 9 k-points, 10 steps) to 5.8 min (48 atoms, 9 k-points, 6 steps) on 16 vCPUs, summing to 24 min.", "r²SCAN+rVV10 relaxation in a fixed cell (192 atoms, 2 k-points, spin-polarised, cell with vacuum, 4 steps): 8.3 min on 32 vCPUs (Intel Xeon).", "r²SCAN+rVV10 single point with band energies, 3 runs (spin-polarised): from 21 s (24 atoms, 12 k-points, bands at 1 k-point) to 14 min (72 atoms, 6 k-points, bands at 17 k-points, cell with vacuum) on 16 vCPUs (Intel Xeon), summing to 24 min.", "r²SCAN+rVV10 single point with band energies (192 atoms, 2 k-points, bands at 10 k-points, spin-polarised, cell with vacuum): 33 min on 32 vCPUs (Intel Xeon).", "HSE06 single point with band energies (24 atoms, 12 k-points, bands at 6 k-points, spin-polarised): 3.8 min on 32 vCPUs (Intel Xeon).", "HSE06 single point, 3 runs (spin-polarised, cell with vacuum): from 2.9 min (48 atoms, 2 k-points) to 5.8 min (24 atoms, 9 k-points) on 16 vCPUs (Intel Xeon), summing to 13 min.", "r²SCAN+rVV10 single point, out of memory (192 atoms, 12 k-points, spin-polarised, cell with vacuum): 17 s on 16 vCPUs (AMD EPYC).", "Together these used 69 vCPU-hours.", "These runs were for 6 cuts of its faces together."]}}